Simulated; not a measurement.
{"formula": "Pd3Si", "space_group": "I-4", "property": "optical response and colour of a metal", "method": {"name": "r²SCAN", "program": "dft", "known_error": "In our tests on 21 metals, its reflectance near 633 nm missed the measured one by 4 percentage points in the median, but by 19 to 28 in copper, TiN and AuAl₂, and in an earlier test by 38 in VN."}, "notes": ["The spectrum is that of independent particles, without local fields or spin–orbit coupling. The free electrons' damping isn't calculated, but taken as 0.1 eV. The transitions between bands are smeared by 0.1 eV, and their lifetimes, which would smooth peaks and dips, are left out.", "A reflectance is a flat surface's at normal incidence, and the colour is that of its mirror reflection in daylight. They and ε are means over polarisations. The film is free-standing and has that mean ε, and the sunlight is AM1.5G. The sphere is far smaller than the wavelength, and a value for a range is a mean over photon energy.", "The lowest plasmon is taken as the first energy at which ε₁ rises through zero with an ε₂ under 2, or under 5 if that zero is sharp."], "caution": "The crystal's structure or ground state is in some doubt; see the notes after the results.", "structure": {"cell": {"a": 9.803, "c": 4.764}, "sites": [["Pd", "8g", 0.0284, 0.1353, 0.2283], ["Pd", "8g", 0.0799, 0.6104, 0.0028], ["Pd", "8g", 0.1752, 0.7216, 0.502], ["Si", "8g", 0.0411, 0.2145, 0.7334]], "relaxed_in": "r²SCAN", "starting_structure": "a calculated one from the Alexandria database"}, "values": {"unscreened_plasma_energy_of_free_electrons_eV": 3.71, "least_unscreened_plasma_energy_over_polarisations_eV": 3.58, "polarisation_of_plasmon_and_onset": "none, as they are those of the mean ε", "lowest_plasmon_eV": null, "interband_onset_eV": null, "reflectance_percent": {"450 nm": 49, "550 nm": 53, "633 nm": 58, "650 nm": 59}, "permittivity_at_633_nm": {"ε1": -5.3, "ε2": 16}, "interband_ε2": {"0.5 eV": 94, "0.75 eV": 46, "1 eV": 32, "1.25 eV": 29, "1.5 eV": 25, "2 eV": 16, "3 eV": 11, "5 eV": 6.2}, "plasmonic_quality_−ε1/ε2_at_633_nm": 0.33, "colour_CIELAB": {"L*": 78, "a*": 1, "b*": 5, "C*": 5}, "sunlight_absorbed_by_an_opaque_piece_percent": 39, "daylight_through_a_10_nm_film_percent": 29, "width_of_hyperbolic_range_eV": 0.0, "absorption_of_a_small_sphere_in_water_um2_per_um3": {"400 to 700 nm": 20, "700 to 1350 nm": 5.3}, "mean_interband_ε2_from_800_to_2500_nm": 40}, "ground_state": {"method": "r²SCAN", "program": "dft", "energy_above_hull_meV_per_atom": 27, "magnetic_order": "none"}, "notes_on_the_results": {"notes": ["The free electrons' plasma energy is 3.71 eV (3.6 across c and 4.0 along c). The mean ε₁ first rises through zero at 4.86 eV, but with an ε₂ of 6.1 that is too damped to count as a plasmon. The mean ε has no plasmon up to 24 eV.", "The mean ε₂ of the transitions between bands is already over 1 at 0.3 eV, the lowest energy that is looked at, so no onset is given.", "The absorption of a small sphere of it in water has no strong, clear peak between 0.5 and 5 eV, but rises to 64 μm² per μm³ by 5 eV. The sphere's plasmon needs ε₁ near −3.5 and a small ε₂.", "From 6.30 eV to 6.97 eV, ε₁ is negative for one polarisation and positive for another, and that is the widest of several such stretches. But to count as hyperbolic it has to be larger in size than ε₂ in both, and no such range is 0.05 eV wide. Within that stretch it comes nearest at 6.68 eV, where ε is 0.34 + 4.4i across c and −0.36 + 4.8i along c.", "The remaining notes are on the crystal's structure and ground state.", "The crystal lies 27 meV per atom above another structure of this formula, one from the Materials Project in space group Pnma."]}, "run_times": {"this_property": ["r²SCAN single point with independent-particle optics (16 atoms, 320 k-points, 80-point k-mesh for the optics, 249 bands, k·p interpolation between the k-points): 53 s on 16 vCPUs (AMD EPYC)."]}}